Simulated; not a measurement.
{"property": "migration barrier of a dopant or an impurity", "host": "BN", "host_structure": "hexagonal", "guest": "O", "defect": "interstitial O", "charge": 0, "unpaired_electrons": 0, "choice_of_charge": "A rough first look in r²SCAN tried the charges +2, 0 and −2, and set aside +2, for which it had no lowest form that held its carriers. This one was taken as the lowest of the rest over part of the gap. It needn't be the stable one at a given Fermi level.", "definition": "The highest point of the lowest path that was found on which the guest can travel without end in at least one direction, counted from the defect's lowest form (a form is a relaxed local minimum), at a fixed charge and spin. As for diffusion in equilibrium, the path needn't pass through that form, though a guest that starts there has to get out of it first. The guest may take a host atom's site while that atom stays beside it (within 3.3 Å for the lowest form, unless the path has a lower one, and about 4.7 Å on the way, or 0.3 Å more in the larger cell). It leaves out the energy to form the defect, and any trapping at others.", "method": "Plane-wave PAW DFT in our DFT code, on the host's measured lattice (Wyckoff, Crystal Structures, volume 1, 1963), with the supercell fixed and all atoms free, but for one far atom in each layer, whose two coordinates along the layer were fixed to keep the layers in register. Forms were relaxed from many starts and joined by climbing-image elastic bands, in r²SCAN at 420 eV, in 128 sites with one mean-value k-point. The search then went on from its low forms and hops in 432 sites with the Γ point. In all it took 80 relaxations and 51 bands in r²SCAN. r²SCAN's barrier is from single points on the deciding structures, at 520 eV with one mean-value k-point. HSE06's adds to each of those the change from r²SCAN to HSE06 in the 128-site cell, where both relaxed the forms and the bands. HSE06 had no search of its own. The barrier has no spin polarisation. Single points at 420 eV, with the searches' k-points, then tested the lowest form and the highest saddle against r²SCAN's triplet and, if that lay under 2.5 eV above, against a start with opposite spins. Warnings about magnetism can come from those. There is no zero-point, thermal, spin–orbit or added dispersion term.", "known_errors": "Against measured barriers of interstitials, r²SCAN missed 13 in covalent semiconductors, mostly silicon, by 0.11 eV on average (at worst 0.75 too low); 5 of H, Li and He in TiO₂, SnO₂ and In₂O₃ by 0.42 eV on average (at worst 1.15 too low); and 10 loosely measured ones, most in nitrides, by 0.43 eV on average (at worst 1.15 too low). HSE06 did about as well. None was of a halogen or in HfO₂, ZrO₂ or Al₂O₃, and a measured barrier can include trapping or be along a harder direction. The search can miss a lower form or path. A second one, with other random starts and twice the effort, moved 3 of 97 barriers by over 0.1 eV. VASP, on the same structures, came within 0.02 eV of 18 r²SCAN barriers of closed-shell defects in hosts with a gap, on average, and 0.11 at worst.", "migration_barrier_eV": {"r2SCAN": 0.59, "HSE06": 0.87}, "r2SCAN_barrier_is_for_travel": "within the (0 0 1) plane", "directions": {"about": "These are r²SCAN's as relaxed, and those by extent count from form A. Directions and planes are in the conventional cell, and stand for their equivalents, which together may span more dimensions than one path does. All but the lowest had a lighter search, and so are upper bounds.", "r2SCAN_barriers_by_extent_of_travel_eV": {"within the (0 0 1) plane": 0.6, "in all three dimensions": 1.96}}, "path": {"about": "Structures and energies here are r²SCAN's as relaxed, before the final single points, and energies count from form A. A letter stands for all of a form's copies by symmetry, and a hop may be taken either way. Up to five of the lowest forms are listed, with those on the path. Other atoms than those named may lie well off their sites.", "forms": {"A": {"r2SCAN_energy_eV": 0.0, "is": "O between the sites. Nearest to the guest are 1 B at 1.46 Å and 1 N at 1.52 Å."}, "B": {"r2SCAN_energy_eV": 0.66, "is": "O on a site of N, with a displaced N atom 2.3 Å from it. Nearest to the guest are 2 B at 1.44 Å and 1 B at 1.69 Å."}, "C": {"r2SCAN_energy_eV": 0.72, "is": "O on a site of N, with a displaced N atom 2.6 Å from it. Nearest to the guest are 2 B at 1.43 Å and 1 B at 1.76 Å."}, "D": {"r2SCAN_energy_eV": 0.73, "is": "O on a site of N, with a displaced N atom 2.6 Å from it. Nearest to the guest are 3 B at 1.47 to 1.56 Å."}}, "hops": [{"hop": 1, "between": ["A", "A"], "largest_moves": "O by 0.9 Å", "r2SCAN_energies_along_it_eV": [0.0, 0.08, 0.6, 0.09, 0.0], "is_the_highest": true}, {"hop": 2, "between": ["A", "A"], "largest_moves": "O by 0.9 Å", "r2SCAN_energies_along_it_eV": [0.0, 0.07, 0.37, 0.07, 0.0]}], "a_sequence_of_hops_that_repeats": [1, 2], "at_the_highest_saddle": "Nearest to the guest are 2 B at 1.63 Å and 2 N at 1.91 Å."}, "r2SCAN_as_relaxed_by_sites_in_the_supercell_eV": {"128": 0.57, "432": 0.6, "128, for the larger cell's form and saddle": 0.57}, "structures": {"about": "The cells are the host's measured ones. The atoms are those within 4.5 Å of the guest, in Å from it, as r²SCAN relaxed them. The saddle needn't lie beside the lowest form.", "space_group": "P6_3/mmc (194)", "conventional_cell_ang": [[2.504, 0.0, 0.0], [-1.252, 2.169, 0.0], [0.0, 0.0, 6.661]], "supercell_ang": [[15.024, 0.0, 0.0], [-7.512, 13.011, 0.0], [0.0, 0.0, 19.983]], "lowest_form": ["O 0.00 0.00 0.00", "B 0.00 0.97 1.10", "N 0.00 -0.58 1.40", "B -1.31 -1.29 1.39", "B 1.31 -1.29 1.39", "B 0.00 -0.53 -2.29", "N -1.27 1.67 1.32", "N 1.27 1.67 1.32", "N 0.00 0.92 -2.35", "N -1.25 -1.25 -2.28", "N 1.25 -1.25 -2.28", "N 2.51 -0.53 1.34", "N -2.51 -0.53 1.34", "B -2.50 0.94 1.31", "B 2.50 0.94 1.31", "B -1.25 1.64 -2.25", "B 1.25 1.64 -2.25", "N -1.26 -2.71 1.37", "N 1.26 -2.71 1.37", "B -2.50 -0.53 -2.21", "B 2.50 -0.53 -2.21", "N -2.50 0.92 -2.20", "N 2.50 0.92 -2.20", "B -1.26 3.10 1.31", "B 1.26 3.10 1.31", "B 0.00 -3.43 1.34", "B -1.25 -2.69 -2.20", "B 1.25 -2.69 -2.20", "N 1.25 3.09 -2.18", "N -1.25 3.09 -2.18", "N 0.00 3.82 1.29", "N 0.00 -3.42 -2.17", "B 3.76 -1.25 1.29", "B -3.76 -1.25 1.29", "N 3.76 1.65 1.29", "N -3.76 1.65 1.29", "B 0.00 3.81 -2.16", "B 2.52 -3.43 1.30", "B -2.52 -3.43 1.30"], "highest_saddle": ["O 0.00 0.00 0.00", "B 0.63 0.36 1.46", "B -0.63 -0.36 -1.46", "N -0.65 -0.38 1.76", "N 0.65 0.38 -1.76", "N -1.89 0.36 -1.66", "N 1.89 -0.36 1.66", "N 0.63 1.82 1.66", "N -0.63 -1.82 -1.66", "B -0.63 -1.84 1.73", "B -1.91 0.37 1.73", "B 1.91 -0.37 -1.73", "B 0.63 1.84 -1.73", "B -0.61 2.53 1.68", "B -1.88 1.80 -1.68", "B 1.88 -1.80 1.68", "B 0.62 -2.53 -1.68", "N 0.63 -2.53 1.69", "N -1.88 1.81 1.69", "N 1.88 -1.81 -1.69", "N -0.62 2.53 -1.69", "B -3.13 -0.36 -1.68", "B 3.13 0.36 1.68", "B 1.88 2.53 1.68", "B -1.88 -2.53 -1.68", "N -1.88 -2.54 1.73", "N -3.14 -0.36 1.73", "N 3.14 0.36 -1.73", "N 1.89 2.54 -1.73", "N -3.13 -1.81 -1.66", "N 3.13 1.81 1.66", "B -3.14 -1.81 1.72", "B 3.14 1.81 -1.72", "B -3.13 2.53 1.68", "B -0.63 3.98 -1.68", "B 0.63 -3.98 1.68", "B 3.13 -2.53 -1.68", "N -3.13 2.53 -1.69", "N 0.63 -3.98 -1.69", "N -0.63 3.98 1.69", "N 3.13 -2.53 1.69"]}, "warnings_in_any_run_including_those_set_aside": {"cutoff_below_recommended": "The cutoff of 420 eV is below the recommended 500 eV.", "neb_end_point": "The last end point has a residual force of 0.0712 eV/Å, so the barrier from this end point is underestimated.", "lost_moment": "An atom or the cell lost its initial magnetic moment."}, "run_times": ["a first look at one charge, with several r²SCAN relaxations side by side, in our DFT code (129 atoms): 272 s on 16 vCPUs (AMD EPYC).", "a stretch of the search, which is many r²SCAN relaxations and elastic bands, in our DFT code, 3 runs (129 to 433 atoms): 536 to 6,324 s each on 16 vCPUs (AMD EPYC, Intel Xeon).", "r²SCAN single point, in our DFT code, 2 runs (129 atoms): 20 to 31 s each on 16 vCPUs (AMD EPYC).", "r²SCAN single point, at the higher cutoff and on the finer mesh, in our DFT code, 2 runs (433 atoms): 88 to 122 s each on 16 vCPUs (AMD EPYC).", "relaxations in r²SCAN and then in HSE06, in our DFT code (129 atoms): 149 s on 16 vCPUs (AMD EPYC).", "elastic bands in r²SCAN and then in HSE06, with their ends' relaxations, in our DFT code (129 atoms): 293 s on 16 vCPUs (AMD EPYC).", "HSE06 single point, in our DFT code (129 atoms): 48 s on 16 vCPUs (AMD EPYC).", "r²SCAN single points that test a closed shell against spin-polarised states, in our DFT code (433 atoms): 385 s on 16 vCPUs (AMD EPYC).", "r²SCAN and HSE06 single points that test a closed shell against spin-polarised states, in our DFT code, 2 runs (129 atoms): 222 to 228 s each on 16 vCPUs (AMD EPYC)."]}